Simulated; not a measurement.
{"formula": "YCr3(BO3)4", "space_group": "R32", "property": "infrared spectrum", "method": {"name": "r²SCAN+U (U = 1 eV on Cr), from the harmonic vibrations at Γ and the Born charges, with those charges from Berry phases, and with the electronic permittivity in HSE06", "program": "dft", "known_error": "In our tests of r²SCAN on 200 measured infrared and Raman lines of 41 crystals, half of the frequencies were within 1.6% and nine in ten within 7%, soft ones worst, but no intensity was compared with a measurement; none of those tests was on a magnet."}, "notes": ["In our tests HSE06's electronic permittivity was 5% below the measured one in MnO, and 7 to 25% below PBEsol+U's in four oxides.", "By symmetry, the optical modes are 7A1, seen in Raman spectra alone; 12A2, seen in infrared spectra alone; and 19E, seen in both Raman and infrared spectra.", "Only a few kinds of bond are examined in naming a mode's motion, so it may also stretch others.", "The lines are at their harmonic, transverse frequencies. Stability away from Γ wasn't calculated. Intensities are areas, averaged over directions and for a mole of the formula as it's written. A relative one has the largest as 100, and is null where symmetry forbids the line. Brackets give the direction of the field that is absorbed. Only the main shares of the kinetic energy are given.", "The remaining notes are on the crystal's structure and ground state.", "In our tests on oxides, the gap in r²SCAN with a U missed measured ones by 0.5 eV on average, and was about as often too wide as too narrow.", "r²SCAN+U can choose the wrong magnetic order, or give one to a crystal that really has none."], "structure": {"cell": {"a": 9.474, "c": 7.484}, "sites": [["Y", "3a", 0, 0, 0], ["Cr", "9d", 0.5547, 0, 0], ["B", "3b", 0, 0, 0.5], ["B", "9e", 0.4441, 0, 0.5], ["O", "9e", 0.5897, 0, 0.5], ["O", "9e", 0.8549, 0, 0.5], ["O", "18f", 0.0283, 0.2134, 0.1814]], "relaxed_in": "r²SCAN+U (U = 1 eV on Cr)", "starting_structure": "a guess, made by putting other elements into a known structure and scaling its cell"}, "values": {"infrared_active_lines": 31, "strongest_line_cm-1": 1221, "its_intensity_km_per_mol": 8745, "total_intensity_km_per_mol": 20443, "highest_polar_longitudinal_frequency_cm-1": 1449, "lines": [{"frequency_cm-1": 82, "symmetry": "A2 (∥ c)", "relative_intensity": 0, "raman_active": false, "kinetic_energy": "O 45%, Y 43%"}, {"frequency_cm-1": 109, "symmetry": "E (⊥ c)", "relative_intensity": 2, "raman_active": true, "kinetic_energy": "Y 59%, O 27%"}, {"frequency_cm-1": 196, "symmetry": "A2 (∥ c)", "relative_intensity": 0, "raman_active": false, "kinetic_energy": "O 64%, Cr 28%"}, {"frequency_cm-1": 201, "symmetry": "E (⊥ c)", "relative_intensity": 0, "raman_active": true, "kinetic_energy": "O 45%, Cr 43%"}, {"frequency_cm-1": 213, "symmetry": "A1", "relative_intensity": null, "raman_active": true, "kinetic_energy": "O 44%, Cr 44%"}, {"frequency_cm-1": 221, "symmetry": "E (⊥ c)", "relative_intensity": 0, "raman_active": true, "kinetic_energy": "O 77%"}, {"frequency_cm-1": 222, "symmetry": "A2 (∥ c)", "relative_intensity": 0, "raman_active": false, "kinetic_energy": "O 71%, Y 15%"}, {"frequency_cm-1": 260, "symmetry": "A2 (∥ c)", "relative_intensity": 2, "raman_active": false, "kinetic_energy": "O 63%, Cr 24%"}, {"frequency_cm-1": 263, "symmetry": "E (⊥ c)", "relative_intensity": 0, "raman_active": true, "kinetic_energy": "O 63%, Cr 30%"}, {"frequency_cm-1": 281, "symmetry": "A2 (∥ c)", "relative_intensity": 0, "raman_active": false, "kinetic_energy": "O 74%", "motion": "turns BO₃ groups"}, {"frequency_cm-1": 293, "symmetry": "E (⊥ c)", "relative_intensity": 4, "raman_active": true, "kinetic_energy": "O 87%", "motion": "turns BO₃ groups"}, {"frequency_cm-1": 311, "symmetry": "E (⊥ c)", "relative_intensity": 0, "raman_active": true, "kinetic_energy": "O 50%, Cr 45%"}, {"frequency_cm-1": 329, "symmetry": "A2 (∥ c)", "relative_intensity": 4, "raman_active": false, "kinetic_energy": "O 63%, Cr 20%", "motion": "shifts BO₃ groups"}, {"frequency_cm-1": 341, "symmetry": "E (⊥ c)", "relative_intensity": 2, "raman_active": true, "kinetic_energy": "O 81%", "motion": "shifts BO₃ groups"}, {"frequency_cm-1": 344, "symmetry": "A1", "relative_intensity": null, "raman_active": true, "kinetic_energy": "O 71%, Cr 29%"}, {"frequency_cm-1": 373, "symmetry": "E (⊥ c)", "relative_intensity": 0, "raman_active": true, "kinetic_energy": "O 85%", "motion": "turns BO₃ groups"}, {"frequency_cm-1": 418, "symmetry": "A2 (∥ c)", "relative_intensity": 2, "raman_active": false, "kinetic_energy": "O 53%, Cr 28%, B 19%", "motion": "stretches Cr–O"}, {"frequency_cm-1": 442, "symmetry": "A2 (∥ c)", "relative_intensity": 7, "raman_active": false, "kinetic_energy": "O 50%, Cr 33%, B 17%", "motion": "stretches Cr–O"}, {"frequency_cm-1": 443, "symmetry": "E (⊥ c)", "relative_intensity": 6, "raman_active": true, "kinetic_energy": "O 55%, Cr 33%", "motion": "stretches Cr–O"}, {"frequency_cm-1": 474, "symmetry": "E (⊥ c)", "relative_intensity": 27, "raman_active": true, "kinetic_energy": "O 51%, Cr 44%", "motion": "stretches Cr–O"}, {"frequency_cm-1": 484, "symmetry": "E (⊥ c)", "relative_intensity": 3, "raman_active": true, "kinetic_energy": "O 63%, Cr 29%", "motion": "stretches Cr–O"}, {"frequency_cm-1": 508, "symmetry": "A1", "relative_intensity": null, "raman_active": true, "kinetic_energy": "O 70%, Cr 24%", "motion": "stretches Cr–O"}, {"frequency_cm-1": 601, "symmetry": "E (⊥ c)", "relative_intensity": 0, "raman_active": true, "kinetic_energy": "O 87%", "motion": "bends BO₃ groups"}, {"frequency_cm-1": 649, "symmetry": "A1", "relative_intensity": null, "raman_active": true, "kinetic_energy": "O 89%", "motion": "bends BO₃ groups"}, {"frequency_cm-1": 653, "symmetry": "E (⊥ c)", "relative_intensity": 0, "raman_active": true, "kinetic_energy": "O 86%", "motion": "bends BO₃ groups"}, {"frequency_cm-1": 662, "symmetry": "A2 (∥ c)", "relative_intensity": 0, "raman_active": false, "kinetic_energy": "O 88%", "motion": "bends BO₃ groups"}, {"frequency_cm-1": 680, "symmetry": "A2 (∥ c)", "relative_intensity": 16, "raman_active": false, "kinetic_energy": "B 70%, O 29%", "motion": "bends BO₃ groups"}, {"frequency_cm-1": 690, "symmetry": "E (⊥ c)", "relative_intensity": 2, "raman_active": true, "kinetic_energy": "O 83%, B 17%", "motion": "bends BO₃ groups"}, {"frequency_cm-1": 735, "symmetry": "E (⊥ c)", "relative_intensity": 0, "raman_active": true, "kinetic_energy": "B 57%, O 42%", "motion": "bends BO₃ groups"}, {"frequency_cm-1": 743, "symmetry": "A2 (∥ c)", "relative_intensity": 3, "raman_active": false, "kinetic_energy": "B 66%, O 33%", "motion": "bends BO₃ groups"}, {"frequency_cm-1": 985, "symmetry": "A1", "relative_intensity": null, "raman_active": true, "kinetic_energy": "O 100%", "motion": "stretches B–O symmetrically"}, {"frequency_cm-1": 989, "symmetry": "E (⊥ c)", "relative_intensity": 0, "raman_active": true, "kinetic_energy": "O 100%", "motion": "stretches B–O symmetrically"}, {"frequency_cm-1": 1006, "symmetry": "A1", "relative_intensity": null, "raman_active": true, "kinetic_energy": "O 98%", "motion": "stretches B–O symmetrically"}, {"frequency_cm-1": 1221, "symmetry": "E (⊥ c)", "relative_intensity": 100, "raman_active": true, "kinetic_energy": "B 74%, O 26%", "motion": "stretches B–O antisymmetrically"}, {"frequency_cm-1": 1240, "symmetry": "A1", "relative_intensity": null, "raman_active": true, "kinetic_energy": "B 73%, O 27%", "motion": "stretches B–O antisymmetrically"}, {"frequency_cm-1": 1248, "symmetry": "E (⊥ c)", "relative_intensity": 3, "raman_active": true, "kinetic_energy": "B 71%, O 28%", "motion": "stretches B–O antisymmetrically"}, {"frequency_cm-1": 1312, "symmetry": "A2 (∥ c)", "relative_intensity": 1, "raman_active": false, "kinetic_energy": "B 73%, O 27%", "motion": "stretches B–O antisymmetrically"}, {"frequency_cm-1": 1328, "symmetry": "E (⊥ c)", "relative_intensity": 47, "raman_active": true, "kinetic_energy": "B 73%, O 26%", "motion": "stretches B–O antisymmetrically"}]}, "ground_state": {"method": "r²SCAN+U", "program": "dft", "energy_above_hull_meV_per_atom": 14, "magnetic_order": "ferromagnetic"}, "notes_on_the_results": {"notes": ["The Born charges, as means over directions and each element's atoms, are 3.90 for Y, 3.34 for Cr, 2.49 for B and −1.99 for O. A line's dipole needn't follow from the mean Born charges, since their principal values run from 0.72 to 3.56 for B and from −3.08 to −0.94 for O."]}, "run_times": {"this_property": ["r²SCAN+U finite-difference Γ-point phonons with their ground state (20 atoms, 54 k-points, spin-polarised): 3.2 min on 16 vCPUs (Intel Xeon).", "r²SCAN+U single point with Berry-phase polarisation, 9 runs (20 atoms, 4×4×4 k-mesh, spin-polarised): 16 to 32 s each on 4 vCPUs, summing to 4.3 min.", "r²SCAN+U single point with Berry-phase polarisation, 16 runs (20 atoms, 4×4×4 k-mesh, spin-polarised): 13 to 32 s each on 16 vCPUs, summing to 5.0 min.", "HSE06 single point (20 atoms, 3×3×3 k-mesh, spin-polarised): 42 s on 16 vCPUs (Intel Xeon).", "HSE06 DFPT permittivity and Born charges with their ground state (20 atoms, 3×3×3 k-mesh, further k-points of its own for the field's response, spin-polarised): 3.1 min on 32 vCPUs (Intel Xeon).", "Together these used 4.3 vCPU-hours."]}}